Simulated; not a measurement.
{"series": "Defects on a site of Cu in fcc Cu", "what_changes": "the guest", "about": "These values are gathered from the members' own records, and the series may have further members that aren't given here. A pair of members is compared in the methods that have both. The methods disagree on it if two put it in opposite orders, each by more than any stated margin, and it's otherwise too close to tell if one is within that margin. Signs are counted likewise. A percentage is null where the mean size is within the margin. Agreement between methods doesn't show that they're right.", "quantities": [{"quantity": "the relaxation volume, in Å³", "methods_and_checks": ["Plane-wave PAW DFT, from supercells' stresses, with each method on its own lattice. On about 4×4×4 k-points the main method (PBEsol, or RPBE in Fe, Co and Ni) missed 63 measured volumes of solutes and vacancies in elemental metals by just over 25% of their mean size on average, with every clear sign right, which narrowly fails a mark that was set beforehand. It was worst in iron and for both vacancies that were checked, whose contractions came out about twice the measured ones. No compound was checked. The series' departures from straight lines depend on the k-mesh, and are unsure."], "members": [{"member": "Ag on a site of Cu", "PBEsol": 5.8, "r²SCAN": 6.3, "RPBE": 6.6}, {"member": "Al on a site of Cu", "PBEsol": 2.7, "r²SCAN": 2.7, "RPBE": 2.3}, {"member": "Au on a site of Cu", "PBEsol": 6.6, "r²SCAN": 7.0, "RPBE": 7.0}, {"member": "Be on a site of Cu", "PBEsol": -2.8, "r²SCAN": -2.8, "RPBE": -3.7}, {"member": "Cd on a site of Cu", "PBEsol": 8.1, "r²SCAN": 8.5, "RPBE": 9.3}, {"member": "Co on a site of Cu", "PBEsol": -1.2, "r²SCAN": 0.5, "RPBE": -0.9}, {"member": "Cr on a site of Cu", "PBEsol": 2.8, "r²SCAN": 4.0, "RPBE": 3.5}, {"member": "Fe on a site of Cu", "PBEsol": 0.5, "r²SCAN": 1.3, "RPBE": 0.6}, {"member": "Ga on a site of Cu", "PBEsol": 2.9, "r²SCAN": 2.9, "RPBE": 3.1}, {"member": "Ge on a site of Cu", "PBEsol": 3.5, "r²SCAN": 3.7, "RPBE": 3.8}, {"member": "Hf on a site of Cu", "PBEsol": 10.4, "r²SCAN": 10.8, "RPBE": 11.1}, {"member": "In on a site of Cu", "PBEsol": 9.4, "r²SCAN": 9.9, "RPBE": 10.6}, {"member": "Ir on a site of Cu", "PBEsol": 3.7, "r²SCAN": 3.8, "RPBE": 3.0}, {"member": "Li on a site of Cu", "PBEsol": 0.3, "r²SCAN": 0.4, "RPBE": 0.6}, {"member": "Mg on a site of Cu", "PBEsol": 5.4, "r²SCAN": 5.4, "RPBE": 6.0}, {"member": "Mn on a site of Cu", "PBEsol": 2.2, "r²SCAN": 3.5, "RPBE": 2.9}, {"member": "Mo on a site of Cu", "PBEsol": 5.4, "r²SCAN": 5.7, "RPBE": 5.0}, {"member": "Nb on a site of Cu", "PBEsol": 7.7, "r²SCAN": 8.2, "RPBE": 7.7}, {"member": "Ni on a site of Cu", "PBEsol": -1.2, "r²SCAN": -1.3, "RPBE": -1.6}, {"member": "P on a site of Cu", "PBEsol": 1.0, "r²SCAN": 1.3, "RPBE": 0.8}, {"member": "Pd on a site of Cu", "PBEsol": 3.8, "r²SCAN": 4.1, "RPBE": 3.9}, {"member": "Pt on a site of Cu", "PBEsol": 4.6, "r²SCAN": 4.9, "RPBE": 4.3}, {"member": "Re on a site of Cu", "PBEsol": 4.4, "r²SCAN": 4.5, "RPBE": 3.6}, {"member": "Rh on a site of Cu", "PBEsol": 2.9, "r²SCAN": 3.0, "RPBE": 2.5}, {"member": "Ru on a site of Cu", "PBEsol": 3.0, "r²SCAN": 3.1, "RPBE": 2.4}, {"member": "S on a site of Cu", "PBEsol": 3.2, "r²SCAN": 4.0, "RPBE": 4.0}, {"member": "Sb on a site of Cu", "PBEsol": 11.1, "r²SCAN": 11.6, "RPBE": 12.2}, {"member": "Sc on a site of Cu", "PBEsol": 8.8, "r²SCAN": 9.4, "RPBE": 9.9}, {"member": "Si on a site of Cu", "PBEsol": 0.8, "r²SCAN": 0.8, "RPBE": 0.3}, {"member": "Ta on a site of Cu", "PBEsol": 7.7, "r²SCAN": 7.9, "RPBE": 7.5}, {"member": "Ti on a site of Cu", "PBEsol": 4.8, "r²SCAN": 5.2, "RPBE": 5.0}, {"member": "W on a site of Cu", "PBEsol": 5.7, "r²SCAN": 5.9, "RPBE": 5.1}, {"member": "Y on a site of Cu", "PBEsol": 15.6, "r²SCAN": 16.7, "RPBE": 17.9}, {"member": "Zn on a site of Cu", "PBEsol": 1.8, "r²SCAN": 1.9, "RPBE": 2.1}, {"member": "Zr on a site of Cu", "PBEsol": 11.2, "r²SCAN": 11.9, "RPBE": 11.9}, {"member": "a vacancy of Cu", "PBEsol": -3.9, "r²SCAN": -3.9, "RPBE": -3.9}, {"member": "vanadium on a site of Cu", "PBEsol": 3.0, "r²SCAN": 4.0, "RPBE": 3.5}], "agreement": {"margin": 0.7, "all methods": {"on_each_member's_sign": {"agree": 33, "disagree": 0, "too_close_to_tell": 4}, "on_each_pair's_order": {"agree": 564, "disagree": 0, "too_close_to_tell": 102}}, "r²SCAN against PBEsol": {"on_each_member's_sign": {"agree": 34, "disagree": 0, "too_close_to_tell": 3}, "on_each_pair's_order": {"agree": 581, "disagree": 0, "too_close_to_tell": 85}, "mean_difference": 0.408, "mean_absolute_difference_as_percent_of_the_mean_size": 8.5, "mean_absolute_difference_in_changes_between_members_as_percent_of_their_mean_size": 9.8}, "RPBE against PBEsol": {"on_each_member's_sign": {"agree": 34, "disagree": 0, "too_close_to_tell": 3}, "on_each_pair's_order": {"agree": 572, "disagree": 0, "too_close_to_tell": 94}, "mean_difference": 0.222, "mean_absolute_difference_as_percent_of_the_mean_size": 11.7, "mean_absolute_difference_in_changes_between_members_as_percent_of_their_mean_size": 16.7}}}]}